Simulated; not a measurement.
{"material": "amorphous Zr₅₅Ta₂₁Al₁₇Lu₇ oxide", "nominal_atomic_percent": {"Al": 5.7, "Lu": 2.35, "O": 66.5, "Ta": 7.04, "Zr": 18.43}, "how_its_cells_were_made": "The learned potential PET-MAD-S 1.6 cooled 6 melts of about 100 atoms (starting temperature 3500 to 4000 K) at 78 to 89 K/ps, with its pressure corrected to DFT's, to 45% of their starting temperature, and then to 300 K in a few ps. VASP, in r²SCAN+rVV10 without spin, then relaxed each glass's atoms and volume at 0 K. Springs kept the hot anions from pairing. So fast a quench leaves more disorder than a real glass has, and the composition may really crystallise or unmix.", "cell": "Number 3 of 6. One cell's values scatter about the glass's.", "atoms_in_the_cell": {"Al": 6, "Lu": 3, "O": 67, "Ta": 7, "Zr": 18}, "structure": {"method": "A learned potential's quench, last relaxed in r²SCAN+rVV10 by our DFT code.", "cubic_cell_side_angstrom": 10.749, "positions_angstrom": {"Al": [[10.07, 7.75, 10.1], [0.53, 9.78, 8.5], [7.03, 3.9, 5.77], [0.66, 2.87, 2.69], [3.29, 3.18, 1.8], [5.41, 7.6, 1.78]], "Lu": [[9.98, 5.24, 7.86], [10.57, 0.53, 4.6], [8.76, 6.89, 1.97]], "O": [[6.48, 7.7, 8.45], [3.74, 8.3, 8.72], [1.91, 1.31, 5.48], [2.04, 6.34, 8.06], [4.95, 6.02, 2.42], [1.59, 0.32, 7.98], [0.91, 4.16, 6.85], [2.15, 6.82, 2.63], [6.23, 4.72, 7.13], [0.37, 9.16, 10.13], [2.91, 2.5, 7.53], [4.42, 3.63, 3.07], [7.17, 2.44, 7.23], [1.6, 9.75, 2.12], [5.54, 5.31, 9.59], [7.8, 2.53, 9.81], [2.29, 6.12, 5.48], [5.43, 7.63, 10.72], [1.97, 0.69, 0.18], [6.65, 3.01, 1.45], [2.28, 8.74, 4.65], [9.57, 10.01, 8.1], [9.92, 1.18, 6.5], [6.99, 8.07, 2.48], [3.54, 4.01, 5.38], [4.2, 1.87, 0.89], [0.01, 3.49, 4.23], [4.65, 7.39, 4.87], [0.04, 4.91, 9.85], [8.02, 5.11, 9.11], [8.41, 5.02, 3.28], [10.63, 6.91, 0.8], [10.31, 9.17, 4.85], [6.71, 2.76, 4.49], [4.23, 0.35, 8.68], [4.24, 8.81, 2.32], [9.61, 2.89, 8.2], [7.37, 0.29, 1.49], [3.38, 4.46, 8.78], [10.37, 6.57, 3.43], [9.71, 9.2, 2.17], [8.7, 4.46, 5.99], [2.75, 6.43, 10.72], [10.26, 6.43, 5.99], [7.51, 10.68, 6.94], [8.48, 0.54, 4.24], [2.03, 4.39, 2.67], [10.67, 3.72, 1.34], [8.38, 7.82, 10.67], [4.06, 0.44, 3.41], [9.81, 0.94, 10.16], [2.62, 3.81, 0.33], [6.28, 5.26, 4.75], [3.83, 9.59, 6.41], [4.24, 6.3, 7.18], [10.61, 1.25, 2.48], [4.7, 1.27, 5.85], [1.05, 2.55, 9.36], [6.25, 10.0, 4.38], [0.94, 8.66, 7.23], [7.18, 5.75, 1.0], [2.28, 1.99, 2.7], [7.75, 7.69, 5.94], [9.69, 7.28, 8.45], [7.02, 0.13, 9.38], [4.99, 10.3, 0.29], [5.23, 2.64, 9.42]], "Ta": [[2.73, 4.72, 6.99], [3.35, 0.55, 7.09], [8.46, 0.91, 8.28], [9.82, 5.09, 4.57], [6.58, 3.7, 8.72], [3.83, 6.39, 9.27], [7.09, 6.6, 9.96]], "Zr": [[4.31, 9.31, 4.26], [6.06, 6.66, 6.15], [5.41, 9.39, 9.33], [0.67, 2.19, 7.37], [6.43, 4.47, 2.71], [0.13, 10.69, 0.91], [3.04, 2.41, 9.75], [6.85, 0.93, 5.38], [6.27, 1.44, 0.3], [0.87, 8.25, 3.3], [3.5, 2.17, 4.43], [7.87, 9.89, 2.9], [2.63, 7.8, 6.63], [3.38, 5.63, 3.74], [3.37, 10.72, 1.52], [1.25, 5.43, 0.93], [9.99, 3.08, 10.25], [9.54, 8.28, 6.56]]}}, "density": {"method": "The volume that VASP's r²SCAN+rVV10 gave after the learned potential's quench.", "known_error": "It was 4% from the measured density (root mean square) in 45 oxide glasses and dense films.", "g_per_cm3": 6.24}, "thermal_conductivity": {"method": "Calculated by the harmonic theory of Allen and Feldman, in r²SCAN+rVV10 without spin, by our plane-wave PAW DFT code. That relaxed the cell's atoms again at its volume, to 0.003 eV/Å, and found its force constants by perturbation theory, at 500 eV and Γ. They were interpolated to 4×4×4 wavevectors, with the long-ranged forces of the Born charges. A mode's diffusivity sums its couplings to the others by the heat flux, and we gave that sum's delta function a Gaussian's standard deviation of 1.2 meV, which is four spacings of the lower half of the modes. The modes have Bose–Einstein statistics, and the structure is frozen at every temperature. Anharmonicity, the long free paths of sound waves, any electrons' heat and a film's interfaces are left out.", "known_error": "It usually reads low, and it failed its check on films. For about 55 bulk oxide glasses at room temperature, it gave a median 0.8 of the measured value, and 0.65 to 1.1 for eight in ten. About a quarter of those were measured as diffusivities, which we multiplied by our own heat capacities. For 19 oxide and nitride films the median was 0.8 too, but that range was 0.5 to 1.6, and it predicted the changes between one laboratory's films no better than assuming none. In–Zn and In–Ga–Zn oxides read 0.45 to 0.75, and no oxide of Hf or Zr could be checked. Other temperatures are nearly unchecked, and the cold values can be much lower still, as Si₃N₄'s was at 100 K.", "at_300_k_w_per_m_k": 0.919, "along_x_y_and_z_at_300_k_w_per_m_k": [0.859, 0.984, 0.914], "by_temperature_w_per_m_k": {"100 K": 0.435, "150 K": 0.615, "200 K": 0.749, "250 K": 0.848, "300 K": 0.919, "400 K": 1.01, "500 K": 1.06, "600 K": 1.09}}, "dielectric_response": {"method": "Perturbation theory in r²SCAN+rVV10 by our DFT code, on a shifted 2×2×2 mesh, with the ions' part from the harmonic modes at Γ. One soft mode can dominate that part in a cell.", "known_error": "These weren't themselves checked against measurements. In 356 oxide cells both constants were a median 2% above those of a method in VASP, whose static constant erred by about 25% against measured oxides. That one was 1.6 to 1.8 times too high for five of nine films with much La or Zr, and only 0.4 to 0.6 of the four highest measured constants, those of Nb₂O₅, SrTa₂O₆, LaLuO₃ and a bismuth borate.", "electronic_dielectric_constant": 4.39, "static_dielectric_constant": 22.1, "mean_born_charges_e": {"Al": 3.01, "Lu": 3.78, "O": -2.45, "Ta": 5.78, "Zr": 5.25}}, "run_times": ["r²SCAN+rVV10 relaxation, perturbation theory with a field and Allen–Feldman sums in our DFT code (101 atoms): 561 s on 16 vCPUs (AMD EPYC)."]}